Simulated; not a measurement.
{"formula": "Y6AgIn3", "space_group": "P2_1/m", "property": "Bader charges", "method": {"name": "r²SCAN, with Bader's analysis of the density", "program": "our DFT code", "known_error": "In our tests on over 100 crystals, our DFT code's and VASP's mean charges of an element differed by 0.01 e in the median, and by about 0.3 e at most, in perchlorates, where our DFT code's match a calculation with all the electrons."}, "notes": ["Sites are numbered by element in the order of the structure's list, and are given only where an element's atoms differ by 0.05 e or more.", "A Bader charge is not an oxidation state: in a salt it's usually smaller, and in an alloy it also counts how the atoms share the space.", "Our own script averages the atoms' charges, and gives any maximum of the density on a bond between two like atoms of a non-metal or metalloid to those atoms.", "Electrons between the atoms, as in an electride, count as an atom's unless the density has a maximum there."], "caution": "The crystal's structure or ground state is in some doubt; see the notes after the results.", "structure": {"cell": {"a": 9.272, "b": 5.318, "c": 11.693, "beta": 108.59}, "sites": [["Y", "2e", 0.0358, 0.25, 0.4126], ["Y", "2e", 0.2621, 0.25, 0.0004], ["Y", "2e", 0.3634, 0.25, 0.3337], ["Y", "2e", 0.3999, 0.25, 0.6276], ["Y", "2e", 0.6512, 0.25, 0.1848], ["Y", "2e", 0.837, 0.25, 0.8307], ["Ag", "2e", 0.5475, 0.25, 0.891], ["In", "2e", 0.1218, 0.25, 0.7163], ["In", "2e", 0.7221, 0.25, 0.5313], ["In", "2e", 0.9741, 0.25, 0.1202]], "relaxed_in": "r²SCAN", "starting_structure": "a calculated one from the Alexandria database"}, "values": {"mean_charges_e": {"Y": 1.28, "Ag": -2.2, "In": -1.82}, "charges_of_unlike_sites_e": {"Y1": 1.34, "Y2": 1.43, "Y3": 0.97, "Y4": 1.2, "Y5": 1.39, "Y6": 1.34, "In1": -1.67, "In2": -2.12, "In3": -1.68}, "mean_basin_volumes_Å3": {"Y": 20.1, "Ag": 36.9, "In": 38.6}}, "ground_state": {"method": "r²SCAN", "program": "our DFT code", "energy_above_hull_meV_per_atom": 85, "magnetic_order": "ferromagnetic", "kind_of_order_is_decided_in_this_method": false}, "notes_on_the_results": {"notes": ["The remaining notes are on the crystal's structure and ground state.", "The magnetic order is undecided, since the lowest states are too close to rank with confidence. DFT often gives a metal weak moments that the real one lacks, so this one's may not be real."]}, "run_times": {"this_property": ["Our DFT code, r²SCAN single point with Bader charges (20 atoms, 192 k-points, spin-polarised): 1.8 min on 16 vCPUs (AMD EPYC)."]}}